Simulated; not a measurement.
{"formula": "CdInSbS", "space_group": "R3m", "property": "band gap", "method": {"name": "HSE06, without phonons or spin–orbit coupling, but for the values that name the coupling", "program": "dft"}, "notes": ["The change that spin–orbit coupling makes to the gap is from HSE06 made self-consistent with it.", "In our tests on 16 gaps under 4 eV, HSE06 with the coupling was 0.2 eV narrower than measured on average, and it can be 1 eV narrower in an ionic crystal."], "caution": "Some of these results are doubtful; see the notes after them.", "structure": {"cell": {"a": 4.421, "c": 21.256}, "sites": [["Cd", "3a", 0, 0, 0], ["In", "3a", 0, 0, 0.4879], ["Sb", "3a", 0, 0, 0.869], ["S", "3a", 0, 0, 0.3689]], "relaxed_in": "r²SCAN+rVV10", "starting_structure": "a guess, made by putting other elements into a structure that a learned potential had relaxed, and scaling its cell"}, "values": {"band_gap_eV": 0.28, "gap_type": "direct", "valence_top_at": "Γ", "conduction_bottom_at": "Γ", "least_direct_gap_eV": 0.28, "band_gap_with_spin_orbit_eV": 0.0}, "ground_state": {"method": "r²SCAN+rVV10", "program": "dft", "energy_above_hull_meV_per_atom": 70, "band_gap_eV": 0.0, "band_gap_with_spin_orbit_eV": 0.0, "magnetic_order": "none"}, "notes_on_the_results": {"notes": ["With the coupling, any gap is under 0.05 eV.", "The remaining notes are on the crystal's structure and ground state.", "The ground state's bands, in r²SCAN+rVV10, touch or overlap only slightly, and that functional can close a real gap."], "on_the_method": {"known_error": "In our tests on 27 semiconductors to which it gave under 1 eV, HSE06 missed the measured gap by 0.2 eV on average."}}, "run_times": {"this_property": ["HSE06 single point (4 atoms, 108 k-points): 9 s on 16 vCPUs (AMD EPYC).", "HSE06 single point with band energies, 2 runs (4 atoms, 108 k-points, bands at 3 k-points): 13 to 14 s each on 16 vCPUs (AMD EPYC).", "HSE06+SOC single point with band energies (4 atoms, 108 k-points, bands at 2 k-points): 95 s on 16 vCPUs (AMD EPYC).", "Together these used 35 vCPU-minutes."]}}